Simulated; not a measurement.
{"fragment": "SiH3SiH2", "formula": "Si2H5", "covered_by": "Br*, 8 in the cell, or 6.4 a nm²", "face": "tetragonal WSi₂(112)", "about": "Part of a network of reactions for the thermal atomic layer deposition of WSi2 on itself. The slab was cut from the crystal at rev-vdW-DF2's lattice (a = 3.226, c = 7.858 Å), and is 8.4 Å thick, with its lowest 57% of atoms held and Si outermost. In rev-vdW-DF2 it had the lowest surface energy of 19 endings of 9 low-index faces that aren't polar, each in its smallest cell, at chemical potentials midway between those of the film's equilibria with its two neighbouring solids. In rev-vdW-DF2's tests of this slab with Cl, CO and an adatom, a finer k-mesh than the energies' moved an energy of adsorption by up to 0.005 eV (0.3%), a wider cell (where the site was the same) by 0.04 eV (2.4%), and more held layers by 0.09 eV (5.5%), where the percentages are of those energies' mean size. Its outer atoms shift off their symmetric places, in patterns that lie within 0.02 eV a cell of one another. The film is taken to be this form of the crystal, though it may grow in another, or be amorphous.", "method": "Plane-wave PAW DFT in our DFT code. rev-vdW-DF2 made the structures and vibrations, from starts that learned potentials proposed, and r²SCAN+rVV10, optB88-vdW and RPBE are single points on those structures. optB88-vdW is close kin to rev-vdW-DF2, so their agreement shows little. RPBE has no dispersion, so it binds large fragments too weakly, to the slab and to each other. A star marks what is adsorbed. Energies are electronic, with no zero-point energy unless they say so. PET-MAD ran with D3 dispersion. The slab is W24Si60, with its lowest 48 atoms held, in a cell of 1.24 nm² by 27.5 Å, with a dipole correction. Its k-mesh is 2×2 shifted for structures and 3×3 for energies, which are extrapolated from a Gaussian smearing of 0.2 eV. Each energy had a search for lower electronic states. rev-vdW-DF2's also tested for a magnet, and the other methods have spin only where it found one. In a bond or a structure the slab's atoms are marked (s) and the layer's (l), and z is from the slab's highest atom under the layer alone. Atoms count as bonded within 1.22 times the sum of their covalent radii plus 0.1 Å, and hollows of different stacking aren't told apart. Wavenumbers are with the slab held still, so by the reduced mass the stretch of a bond to one of its atoms is too low, by up to about half where that atom is much the lighter. The layer is held still too, so the stretch of a heavy atom's bond to one of its light atoms can be several times too low. The layer's copies are spectators, and whatever the equation names is added to them. Every structure has that same count, which stay whole on the slab but are arranged anew, and its energy is taken against the layer alone, as its own search arranged it, which needn't be the lowest way. What is added can squeeze the spectators into the rest of a small cell, which can cost more than on a wide face at this coverage. Only a metal atom that is added, bare or in a complex, may bond to spectators, and not if one of its ligands is their like. Any other bond to one counts as another species, and so as another step. Whether such a layer would form, or last at a process's temperature, isn't tested here.", "the_layer_alone_in_rev-vdW-DF2": {"copies_by_their_bonds": {"Br to 1 Si": 6, "Br to 1 Si and 1 W": 2}, "it_rebuilds_the_face": "It moves atoms of the slab by up to about 0.9 Å."}, "known_errors": ["Against 9 binding energies of H, O and small molecules on Ru, Rh and Ir, derived from measurements, the mean absolute error was 0.33 eV (29% of the mean size) in rev-vdW-DF2, 0.49 (43%) in r²SCAN+rVV10, 0.33 (29%) in optB88-vdW and 0.29 (25%) in RPBE. In rev-vdW-DF2, all of them were too strong. RPBE's error is mostly that of NH₃ and two alkanes, which it binds too weakly or not at all. In rev-vdW-DF2, 7 differences between them of over 0.2 eV (0.61 on average) were 25% off, and 100% had the right sign. So rev-vdW-DF2 missed our pass mark (0.2 eV and 25%, with differences under 50% off and 85% right in sign). Trends between faces are barely tested. No measured case had a halogen, a precursor or a large ligand, or was on Mo or a compound.", "That check is of clean faces. Among spectators only two values were checked, water's binding among O on Ru and CO's barrier to burning among O on Rh (with 0.44 of a layer, against the measured 0.5), and the mean absolute error was 0.18 eV (20% of the mean size) in rev-vdW-DF2, 0.33 (37%) in r²SCAN+rVV10, 0.18 (21%) in optB88-vdW and 0.27 (30%) in RPBE. These are too few for a pass.", "A lower arrangement may exist. A fragment that is no step's reactant has seldom had such a start.", "Of 161 random states and tops on covered faces, a search twice as long from another seed found one lower by over 0.1 eV for 29 (18%), by 1.12 eV at most, and only a higher one for 25. It found one for 1 of the 2 that had none.", "In 14 random cases with no spin in the narrower cells, VASP's r²SCAN+rVV10 gave the saddles' heights over their two ends within 0.008 eV of this program's on average (1.0% of their mean size), and 0.04 eV at worst."], "search": "The learned potential PET-MAD relaxed 124 starts, and then 64 changes to the lowest. Some were set aside, as it bonded to a spectator (23 starts); a spectator rose out of contact with the slab (7 starts); one of the slab's atoms left its site (2 starts); it broke up (1 start). Another learned potential relaxed the lowest again. DFT relaxed 3 of the proposed structures.", "reaction": "2 SiH4(g) → SiH3SiH2* + 1.5 H2(g)", "its_energy_eV": {"covered": {"rev-vdW-DF2": -0.27, "r²SCAN+rVV10": -0.3, "optB88-vdW": -0.24, "RPBE": 1.01, "range": "1.31 eV, 288% of their mean size (0.06 eV without RPBE)", "signs": "differ, but only by RPBE's"}, "clean": {"rev-vdW-DF2": -0.96, "r²SCAN+rVV10": -1.01, "optB88-vdW": -0.98, "RPBE": -0.41}}, "rise_from_the_clean_face_eV": {"rev-vdW-DF2": 0.69, "r²SCAN+rVV10": 0.72, "optB88-vdW": 0.73, "RPBE": 1.41, "range": "0.72 eV, 81% of their mean size (0.04 eV without RPBE)", "signs": "agree"}, "in_rev-vdW-DF2": {"bonded": "Si to 1 Si and 1 W; H to 1 Si", "bonded_on_the_clean_face": "Si to 1 Si", "bonds_to_the_slab_Å": {"Si1–W(s)": [2.59], "Si1–Si(s)": [2.6], "H2–Si(s)": [1.69]}, "own_bonds_Å": {"Si1–H2": 1.68, "Si1–H3": 1.53, "Si1–Si4": 2.39, "Si4–H5": 1.49, "Si4–H6": 1.49, "Si4–H7": 1.49}, "bader_charge_e": -0.23, "bader_charges_e": {"Si1": 0.9, "H2": -0.66, "H3": -0.61, "Si4": 2.06, "H5": -0.64, "H6": -0.64, "H7": -0.64}, "work_function_eV": {"the_layer_alone": 5.37, "with_it": 5.2}, "wavenumbers_cm-1": "80 99 160 182 205 269 410 472 489 523 739 764 833 888 932 1124 1368 1951 2147 2165 2177", "to_the_nearest_spectators_Å": ["H3–Br(l) 3.05", "H2–Br(l) 3.12", "Si4–Br(l) 3.32"], "structure_Å": "Si1 0.00 0.00 1.11; H2 1.22 1.15 1.14; H3 -1.08 0.97 1.59; Si4 0.52 -0.65 3.36; H5 1.27 0.53 3.88; H6 -0.77 -0.72 4.09; H7 1.32 -1.90 3.55; W(s) -0.11 -0.82 -1.34; Si(s) -0.87 1.58 -0.76; Si(s) 2.72 0.91 0.41; Br(l) -1.98 3.83 2.17; Br(l) 1.67 4.04 2.24; Br(l) -1.72 -2.79 2.16"}, "doubts": ["Some of these results are doubtful; see the notes after them."], "notes_on_the_results": {"doubts": ["SiH3SiH2*, with the layer, moves an atom of the slab by about 1.19 Å, so it doesn't simply lie on the face as that was cut.", "In rev-vdW-DF2 2 of 3 starts of SiH3SiH2* didn't stay as they were. The lowest of those moved an atom of the surface by 1.8 Å, 0.16 eV below the given state, which may be short-lived."]}, "run_times": ["a search for a fragment's layers with the learned potential PET-MAD (100 atoms): 1,198 s on 16 vCPUs (AMD EPYC).", "anneals by molecular dynamics, and relaxations with a learned potential, and not DFT (92 atoms): 98 s on one shared H100.", "relaxations with a learned potential, and not DFT, 2 runs (92 to 99 atoms): 2 s each on one shared H100.", "rev-vdW-DF2 relaxation of a slab in our DFT code, 8 runs (92 to 99 atoms): 66 to 453 s each on 16 vCPUs (AMD EPYC, Intel Xeon).", "rev-vdW-DF2 single point on a slab in our DFT code, with a search for lower electronic states, 4 runs (92 to 99 atoms): 29 to 576 s each on 16 vCPUs (AMD EPYC, Intel Xeon).", "a search for a fragment's poses with the learned potential PET-MAD (91 atoms): 154 s on 16 vCPUs (AMD EPYC).", "a search for a fragment's poses among spectators with the learned potential PET-MAD (99 atoms): 598 s on 16 vCPUs (AMD EPYC).", "r²SCAN+rVV10 single point on a slab in our DFT code, with a search for lower electronic states, 2 runs (92 to 99 atoms): 129 to 214 s each on 16 vCPUs (AMD EPYC, Intel Xeon).", "optB88-vdW single point on a slab in our DFT code, with a search for lower electronic states, 2 runs (92 to 99 atoms): 36 to 75 s each on 16 vCPUs (AMD EPYC, Intel Xeon).", "RPBE single point on a slab in our DFT code, with a search for lower electronic states, 2 runs (92 to 99 atoms): 48 to 50 s each on 16 vCPUs (Intel Xeon).", "rev-vdW-DF2 force constants of an adsorbate by finite differences in our DFT code, 2 runs (99 atoms): 275 to 830 s each on 16 vCPUs (Intel Xeon)."]}